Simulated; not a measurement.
{"formula": "NbV2Ru3", "space_group": "P4/mmm", "property": "electric field gradients and quadrupole couplings", "method": {"name": "r²SCAN", "program": "dft", "known_error": "In our tests on 74 crystals, 83 quadrupole couplings of various elements lay typically 10% from the measured ones, and within 25% four times in five, though small ones can be far off."}, "notes": ["The gradients are for atoms at rest. Vzz is the tensor's principal value of largest size. A coupling is the size of eQVzz/h, for the isotope's tabulated quadrupole moment Q (Stone, IAEA, INDC(NDS)-0833, 2021). A site's number counts its element's sites in the structure's order."], "caution": "Some of these results are doubtful; see the notes after them.", "structure": {"cell": {"a": 2.935, "c": 9.904}, "sites": [["Nb", "1a", 0, 0, 0], ["V", "2g", 0, 0, 0.3408], ["Ru", "1d", 0.5, 0.5, 0.5], ["Ru", "2h", 0.5, 0.5, 0.2026]], "relaxed_in": "r²SCAN", "starting_structure": "a calculated one from the Open Quantum Materials Database"}, "values": {"sites": {"Nb": {"Vzz_1e21_V_per_m2": -2.4, "asymmetry": 0.0, "Vzz_axis": "along c", "isotope": "93Nb", "quadrupole_coupling_size_MHz": 18.6, "highest_NQR_line_MHz": 3.1}, "V": {"Vzz_1e21_V_per_m2": 1.53, "asymmetry": 0.0, "isotope": "51V", "quadrupole_coupling_size_MHz": 1.92, "highest_NQR_line_MHz": 0.411}, "Ru1": {"Vzz_1e21_V_per_m2": 0.25, "asymmetry": 0.0, "isotope": "101Ru", "quadrupole_coupling_size_MHz": 2.73, "highest_NQR_line_MHz": 0.82}, "Ru2": {"Vzz_1e21_V_per_m2": -3.93, "asymmetry": 0.0, "isotope": "101Ru", "quadrupole_coupling_size_MHz": 43.7, "highest_NQR_line_MHz": 13.1}}}, "ground_state": {"method": "r²SCAN", "program": "dft", "energy_above_hull_meV_per_atom": 12, "magnetic_order": "none"}, "notes_on_the_results": {"notes": ["By Löwdin's projections, Nb's d orbitals hold 4.23 electrons, and dxy + dx²−y² − (dxz + dyz)/2 − dz² is +0.05, with z along the axis of Vzz. These counts move charge from anions to cations, so they compare only between sites with like neighbours, and to about 0.03 electron. A positive imbalance makes Vzz more positive, but uneven p orbitals, which aren't counted, often outweigh it.", "At V, Ru1 and Ru2, a coarser mesh of k-points may change the gradient by up to a quarter, or by 0.04 × 10²¹ V/m² where it is small."]}, "run_times": {"this_property": ["r²SCAN single point with electric field gradients (6 atoms, 4,704 k-points): 12 s on 16 vCPUs (AMD EPYC).", "r²SCAN single point with electric field gradients (6 atoms, 2,250 k-points): 24 s on 4 vCPUs (AMD EPYC).", "r²SCAN single point (6 atoms, 1,014 k-points): 16 s on 4 vCPUs (AMD EPYC).", "Together these used 5.9 vCPU-minutes."]}}